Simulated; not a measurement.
{"material": "amorphous SiO₂/largely crystalline HfO₂ with an oxide layer of 75% V and 25% Lu", "family": "dipole layers between amorphous silica and largely crystalline hafnia", "design": {"dopant": "Lu", "codopant": "V", "share": 75}, "added_cations_1e14_per_cm2": {"Lu": 1.81, "V": 5.44}, "method": "Learned potentials made this structure. NEP89 quenched the two films, and PET-MAD relaxed them, and then, with every mass set to 25 u, melted the middle of the stack at 5000 K, held it at 3200 K for 4.5 ps, cooled it to 1400 K in 9 ps and then to 100 K, and relaxed it. r²SCAN at 500 eV (PAW, Γ point, dipole correction) then relaxed it for up to 12 steps, towards 0.12 eV/Å. Atoms tagged 0 stayed where the potentials put them, and those tagged 2 moved as one body. The undoped stacks' and crystalline oxides' values were calculated beforehand in the DFT code, with the same PAW files. A threshold shift is the vacuum step of a blank, which is the same stack with a layer of HfO₂, less this stack's.", "check_against_measurements": "This method missed its check: for six elements, differences between mean shifts were 0.32 V off, where 0.25 was allowed and predicting no change gives 0.44. That supports a large change's direction, and not its size. The other quantities are unchecked. No measured shift was compared for Lu. No measured shift was compared for V.", "limits": "There is no silicon channel, gate metal or fixed charge, and the layer was put at the interface by hand. The potentials have no explicit long-range electrostatics. PET-MAD's energies favour large dipoles more than r²SCAN's do, so it probably exaggerates differences between layers. The slab's free faces can set its gap. The melt's height is fixed by an assumed volume for each oxide, which the added thickness mostly repeats.", "note": "This is one small glass. Its step scatters from glass to glass by 0.6 to 1.2 V, depending on the layer, so only the mean of many is a prediction. A state's shares are as the DFT code divides it among the atoms, and another division would give other shares.", "zero_of_the_shifts": "The blank only adds HfO₂ to HfO₂, which should shift nothing, yet its vacuum step lies 0.26 ± 0.05 V from that of the stack with no layer, for an unknown cause. So the zero of these shifts is unsure by about that much, and those from the blank were mostly more negative than the measured ones. This layer's mean shift is negative from the blank and positive from the stack with no layer, so the calculation doesn't show which way it moves a threshold.", "threshold_shift_of_all_cells_V": {"mean": -0.112, "standard_error": 0.066, "cells": 127, "mean_from_the_stack_with_no_layer": 0.15}, "r2SCAN": {"vacuum_step_hafnia_less_silica_eV": -1.447, "slab_gap_eV": 2.223, "highest_filled_state_shares": {"Si": 0.0, "O": 0.95, "Hf": 0.05, "V": 0.0, "Lu": 0.0}, "lowest_empty_state_shares": {"Si": 0.0, "O": 0.27, "Hf": 0.01, "V": 0.71, "Lu": 0.01}, "threshold_shift_V": -0.154, "largest_force_left_eV_per_angstrom": 0.1, "dopants": {"Lu": {"effective_coordination_number": 4.76, "oxygen_bond_angstrom": 2.191, "share_of_its_oxygens_on_Si": 0.3, "share_of_its_oxygens_on_Hf": 0.3}, "V": {"effective_coordination_number": 3.79, "oxygen_bond_angstrom": 1.705, "share_of_its_oxygens_on_Si": 0.09, "share_of_its_oxygens_on_Hf": 0.55}}, "Si_O_Si_bridges": 44, "oxygens_on_one_Si": 8, "O_O_bonds": 0}, "structure_from_the_learned_potentials": {"cell_angstrom": [10.5, 10.5, 30.0], "elements": "Si Si Si Si O Si O O O O O O O O Si O Si O O O O Si Si O Si O Si Si O Si O Si O O Si O O Si Si O Si O O O Si O Si O O O O O O O O Si O O O Si O O O O O O Si O O O Si O O O O Hf Hf Hf O O Hf O Hf O Hf O O Hf O O Hf Hf O O Hf Hf O O Hf Hf O O O O Hf O O Hf O Hf O O Hf O O O O O O O Hf O O O O Hf Hf O O O O O Hf Hf O O O O O O O O Hf Hf O O V V V O O Lu O O Lu O V O O O O O O O O V O O V O", "tags": "10110101010010101001100110010000001010010001110011011111001011010101111012222222211112211112212111111122111221212121221211121121221112221212222211111111111111111111111111", "positions_angstrom": [[5.562, 10.447, 11.784], [0.029, 0.477, 6.372], [5.314, 2.855, 12.343], [1.338, 1.11, 10.006], [0.359, 4.674, 5.732], [9.207, 2.426, 11.078], [9.82, 3.483, 7.755], [0.115, 2.115, 10.367], [0.684, 6.24, 7.942], [6.929, 9.575, 11.956], [0.181, 1.954, 5.72], [3.672, 9.9, 8.024], [10.137, 7.308, 10.357], [10.15, 7.222, 5.743], [4.446, 3.95, 9.645], [7.643, 7.976, 5.821], [10.319, 6.07, 9.31], [6.54, 6.491, 7.619], [8.519, 3.264, 5.452], [5.14, 10.422, 10.218], [1.77, 10.323, 13.02], [5.299, 6.483, 8.631], [2.772, 0.63, 7.422], [6.091, 4.05, 13.011], [8.411, 9.982, 11.445], [7.267, 3.893, 7.674], [9.726, 9.904, 8.893], [1.864, 6.532, 13.031], [4.418, 3.445, 8.123], [9.18, 8.419, 6.248], [9.658, 9.838, 5.572], [4.358, 3.107, 6.553], [4.987, 6.878, 5.541], [2.139, 1.494, 8.65], [1.781, 4.597, 11.017], [1.559, 10.446, 6.58], [4.353, 9.837, 12.675], [0.732, 6.16, 6.312], [6.57, 6.749, 6.031], [5.067, 7.968, 9.288], [3.713, 6.039, 6.203], [9.44, 8.628, 7.867], [3.912, 6.239, 7.807], [5.077, 2.958, 10.735], [4.18, 9.313, 9.488], [2.435, 8.059, 13.114], [8.556, 4.02, 8.629], [9.779, 0.637, 7.816], [5.941, 1.356, 12.461], [8.169, 6.805, 12.264], [2.232, 6.563, 5.81], [1.468, 3.616, 12.247], [5.344, 5.32, 9.74], [9.491, 9.012, 12.163], [8.288, 3.126, 9.953], [9.663, 7.401, 11.923], [7.074, 5.351, 5.381], [8.817, 5.601, 8.952], [9.165, 3.354, 12.419], [9.993, 3.36, 6.143], [0.425, 4.852, 10.175], [3.92, 2.9, 13.253], [3.708, 4.437, 5.855], [0.585, 10.139, 9.77], [3.584, 1.677, 6.464], [2.321, 6.028, 11.545], [7.146, 3.866, 6.049], [2.886, 4.089, 9.981], [2.98, 9.048, 10.612], [8.436, 9.853, 9.84], [2.865, 9.346, 12.226], [5.812, 2.971, 5.819], [4.635, 5.726, 16.267], [0.764, 6.716, 24.566], [7.767, 6.716, 24.559], [4.267, 0.097, 23.089], [6.016, 2.762, 24.189], [7.766, 0.099, 23.09], [6.016, 4.232, 22.796], [9.518, 6.76, 22.604], [9.515, 2.761, 24.196], [5.326, 6.839, 13.021], [2.149, 1.962, 13.091], [5.986, 5.779, 18.791], [9.742, 8.383, 16.631], [6.017, 6.76, 22.604], [9.517, 4.232, 22.805], [6.112, 1.496, 20.494], [4.498, 8.114, 20.606], [7.799, 2.809, 20.744], [1.155, 9.581, 14.909], [7.767, 5.347, 23.086], [7.762, 3.909, 24.616], [0.668, 7.781, 15.38], [0.767, 5.349, 23.092], [9.406, 6.807, 20.395], [6.12, 0.0, 18.994], [5.79, 2.952, 19.226], [7.377, 4.105, 19.204], [4.235, 9.655, 19.296], [2.405, 1.255, 11.199], [7.828, 0.281, 20.929], [2.513, 1.512, 22.607], [2.515, 9.485, 22.805], [9.555, 1.719, 20.509], [0.596, 0.286, 20.868], [9.936, 8.349, 18.981], [0.764, 0.099, 23.092], [6.018, 1.509, 22.606], [5.962, 6.78, 20.585], [2.512, 6.763, 22.608], [8.122, 1.747, 14.623], [4.266, 5.348, 23.088], [2.277, 8.667, 19.646], [4.268, 6.714, 24.562], [9.339, 5.441, 18.981], [9.515, 9.484, 22.8], [4.267, 3.907, 24.615], [4.39, 0.4, 20.878], [6.017, 9.481, 22.799], [7.966, 9.659, 19.122], [9.503, 0.442, 18.906], [7.695, 5.527, 20.908], [0.766, 1.466, 24.567], [9.062, 2.945, 18.548], [0.882, 9.944, 19.016], [2.516, 2.761, 24.192], [8.823, 6.531, 16.54], [7.765, 9.158, 24.617], [0.763, 9.159, 24.617], [7.029, 8.453, 14.37], [0.803, 6.16, 20.79], [2.709, 6.838, 20.487], [2.515, 8.011, 24.193], [4.267, 9.156, 24.616], [0.766, 3.909, 24.619], [7.918, 9.294, 17.152], [7.766, 1.466, 24.566], [4.282, 5.602, 21.014], [4.265, 1.465, 24.561], [2.516, 4.234, 22.803], [9.516, 1.512, 22.61], [6.016, 8.01, 24.189], [9.515, 8.01, 24.19], [7.627, 7.996, 20.208], [3.094, 9.229, 15.68], [3.608, 0.222, 16.215], [4.607, 6.423, 17.771], [6.887, 7.058, 13.483], [0.461, 3.185, 20.27], [9.339, 4.2, 15.073], [7.386, 10.315, 15.361], [2.569, 5.618, 14.108], [7.364, 4.29, 17.037], [4.581, 5.081, 14.188], [4.837, 8.113, 17.884], [9.321, 2.75, 14.063], [5.272, 0.356, 15.942], [8.697, 1.031, 11.747], [1.002, 3.988, 17.639], [0.219, 6.684, 12.904], [3.073, 0.219, 18.006], [3.162, 6.105, 18.614], [0.292, 1.933, 14.126], [0.727, 9.78, 17.03], [10.444, 3.988, 18.821], [6.919, 5.769, 14.741], [2.619, 1.191, 15.189], [8.125, 5.177, 15.876], [9.536, 9.734, 15.115]]}, "structure_after_r2SCAN": {"cell_angstrom": [10.5, 10.5, 30.0], "elements": "Si Si Si Si O Si O O O O O O O O Si O Si O O O O Si Si O Si O Si Si O Si O Si O O Si O O Si Si O Si O O O Si O Si O O O O O O O O Si O O O Si O O O O O O Si O O O Si O O O O Hf Hf Hf O O Hf O Hf O Hf O O Hf O O Hf Hf O O Hf Hf O O Hf Hf O O O O Hf O O Hf O Hf O O Hf O O O O O O O Hf O O O O Hf Hf O O O O O Hf Hf O O O O O O O O Hf Hf O O V V V O O Lu O O Lu O V O O O O O O O O V O O V O", "tags": "10110101010010101001100110010000001010010001110011011111001011010101111012222222211112211112212111111122111221212121221211121121221112221212222211111111111111111111111111", "positions_angstrom": [[5.683, 10.524, 11.746], [0.029, 0.477, 6.372], [5.423, 2.932, 12.296], [1.353, 1.116, 10.006], [0.359, 4.674, 5.732], [9.276, 2.465, 11.089], [9.82, 3.483, 7.755], [0.171, 2.16, 10.355], [0.684, 6.24, 7.942], [7.017, 9.619, 11.997], [0.181, 1.954, 5.72], [3.672, 9.9, 8.024], [10.216, 7.346, 10.334], [10.15, 7.222, 5.743], [4.438, 3.974, 9.628], [7.643, 7.976, 5.821], [10.326, 6.076, 9.312], [6.54, 6.491, 7.619], [8.519, 3.264, 5.452], [5.248, 10.432, 10.18], [1.899, 10.344, 13.0], [5.299, 6.483, 8.631], [2.772, 0.63, 7.422], [6.191, 4.162, 12.917], [8.49, 10.019, 11.454], [7.267, 3.893, 7.674], [9.726, 9.904, 8.893], [2.029, 6.599, 13.038], [4.418, 3.445, 8.123], [9.18, 8.419, 6.248], [9.658, 9.838, 5.572], [4.358, 3.107, 6.553], [4.987, 6.878, 5.541], [2.139, 1.494, 8.65], [1.82, 4.642, 11.023], [1.559, 10.446, 6.58], [4.454, 9.965, 12.637], [0.732, 6.16, 6.312], [6.57, 6.749, 6.031], [5.106, 7.979, 9.268], [3.713, 6.039, 6.203], [9.44, 8.628, 7.867], [3.912, 6.239, 7.807], [5.068, 2.984, 10.713], [4.254, 9.338, 9.466], [2.658, 8.109, 13.128], [8.556, 4.02, 8.629], [9.779, 0.637, 7.816], [6.092, 1.449, 12.366], [8.335, 6.832, 12.231], [2.232, 6.563, 5.81], [1.587, 3.642, 12.254], [5.348, 5.331, 9.742], [9.6, 9.075, 12.148], [8.323, 3.148, 9.98], [9.81, 7.473, 11.912], [7.074, 5.351, 5.381], [8.817, 5.601, 8.952], [9.315, 3.372, 12.446], [9.993, 3.36, 6.143], [0.431, 4.893, 10.231], [4.068, 2.941, 13.253], [3.708, 4.437, 5.855], [0.586, 10.153, 9.776], [3.584, 1.677, 6.464], [2.394, 6.068, 11.542], [7.146, 3.866, 6.049], [2.879, 4.141, 9.941], [3.067, 9.079, 10.599], [8.448, 9.867, 9.852], [2.996, 9.4, 12.197], [5.812, 2.971, 5.819], [5.146, 6.028, 16.215], [1.465, 7.078, 24.529], [8.468, 7.077, 24.522], [4.968, 0.458, 23.051], [6.717, 3.123, 24.152], [8.467, 0.46, 23.053], [6.717, 4.594, 22.759], [10.219, 7.122, 22.566], [10.216, 3.123, 24.158], [5.525, 6.923, 13.148], [2.322, 1.984, 13.044], [6.645, 6.152, 18.72], [10.264, 8.432, 16.75], [6.718, 7.121, 22.566], [10.218, 4.594, 22.767], [6.782, 1.827, 20.468], [5.205, 8.459, 20.525], [8.497, 3.136, 20.686], [1.592, 9.567, 14.931], [8.468, 5.708, 23.048], [8.463, 4.271, 24.579], [1.168, 7.777, 15.538], [1.468, 5.71, 23.054], [10.095, 7.103, 20.369], [6.785, 0.33, 18.971], [6.425, 3.314, 19.255], [8.034, 4.418, 19.172], [4.891, 9.991, 19.256], [2.459, 1.266, 11.164], [8.51, 0.627, 20.904], [3.214, 1.874, 22.569], [3.216, 9.846, 22.768], [10.259, 2.047, 20.448], [1.277, 0.617, 20.798], [10.586, 8.626, 18.988], [1.465, 0.461, 23.054], [6.719, 1.871, 22.568], [6.652, 7.108, 20.543], [3.213, 7.125, 22.57], [8.426, 1.813, 14.712], [4.967, 5.709, 23.05], [2.928, 8.987, 19.662], [4.969, 7.075, 24.524], [10.042, 5.789, 18.893], [10.216, 9.845, 22.762], [4.968, 4.268, 24.577], [5.054, 0.737, 20.832], [6.718, 9.843, 22.762], [8.641, 9.97, 19.15], [10.167, 0.748, 18.851], [8.379, 5.845, 20.853], [1.466, 1.828, 24.529], [9.714, 3.265, 18.459], [1.567, 10.255, 18.928], [3.217, 3.122, 24.154], [9.209, 6.668, 16.439], [8.466, 9.519, 24.579], [1.464, 9.52, 24.58], [7.387, 8.445, 14.42], [1.495, 6.459, 20.773], [3.389, 7.168, 20.454], [3.216, 8.373, 24.156], [4.968, 9.518, 24.578], [1.467, 4.271, 24.582], [8.451, 9.409, 17.238], [8.467, 1.828, 24.528], [4.983, 5.954, 20.978], [4.966, 1.826, 24.523], [3.217, 4.595, 22.765], [10.216, 1.874, 22.572], [6.717, 8.371, 24.152], [10.216, 8.372, 24.152], [8.323, 8.324, 20.249], [3.581, 9.244, 15.67], [4.035, 0.273, 16.139], [5.236, 6.758, 17.71], [7.129, 7.081, 13.509], [1.138, 3.516, 20.164], [9.772, 4.256, 15.061], [7.861, 10.29, 15.405], [2.756, 5.67, 14.091], [7.846, 4.414, 17.036], [4.764, 5.148, 14.23], [5.431, 8.455, 17.789], [9.604, 2.801, 14.083], [5.692, 0.447, 15.876], [8.791, 1.063, 11.751], [1.651, 4.265, 17.521], [0.388, 6.839, 12.934], [3.567, 0.419, 17.963], [3.819, 6.431, 18.589], [0.537, 1.938, 14.131], [1.232, 9.937, 16.977], [11.095, 4.297, 18.707], [7.333, 5.73, 14.663], [2.947, 1.137, 15.11], [8.557, 5.271, 15.824], [9.98, 9.684, 15.137]]}, "run_times": ["melt and quench of 2 cells with the learned potential PET-MAD, 64 runs (170 atoms): 2,165 to 5,495 s each on 4 vCPUs (AMD EPYC, Intel Xeon).", "r²SCAN relaxation, 128 runs (170 atoms): 115 to 897 s each on 16 vCPUs (AMD EPYC, Intel Xeon).", "HSE06 single point, 4 runs (170 atoms): 672 to 1,406 s each on 16 vCPUs (AMD EPYC, Intel Xeon)."]}